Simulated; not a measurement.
{"formula": "Y3MnO6", "space_group": "Cmc2_1", "property": "lattice thermal conductivity", "of": {"temperature_K": 300}, "method": {"name": "the phonons' Boltzmann equation with three-phonon, four-phonon and isotope scattering but none by spins, and wave-like tunnelling between branches, on forces from r²SCAN+U", "program": "The DFT code, phono3py 4.13 and FourPhonon 1.3, with our own scripts for the force constants", "known_error": "In our test of r²SCAN near 300 K on 44 crystals that are bonded in three dimensions, it lay typically 13% above single crystals' measured values and 50% above polycrystals', and one in ten was off by a factor of 2. None of those was a metal or a magnet, or held hydrogen."}, "notes": ["The crystal is taken as perfectly ordered, and any mixing of its elements on one kind of site, as in a solid solution, would usually lower the conductivity, and greatly if their masses differ widely.", "The conductivity is a mean over directions, for the perfect lattice as it is at 0 K, whether or not that survives to this temperature.", "The force constants were fitted to the forces in 70 randomly displaced supercells, with Born charges found by perturbation theory with PBEsol+U, on the crystal as relaxed in that, with a U of 3.9 eV on Mn.", "The forces are those of the antiferromagnetic state that was calculated, at 0 K. Heat that the spins carry is left out, and so is their scattering of phonons. That scattering would lower the lattice's part, above all where the spins are disordered. In our test at 300 K, MnF₂, MnO and MnTe, and NiO and Fe₂O₃ with a U, came out at 0.7 to 1.4 times their measured conductivities, but Cr₂O₃ at 3.4 times.", "The strongest bonds set the cubic forces' share, which says little of a loosely held atom.", "The carriers' medians are weighted by the heat that each mode carries, and that of the free path needn't be the product of the other two. These medians follow whichever modes still carry the heat, so more scattering can raise them.", "Branches are counted from the lowest at each wavevector.", "The phonons' mesh has 450 wavevectors, and a listed mode's share of the heat is that of all its equivalent wavevectors together. The modes nearest Γ also stand for the longer waves that the mesh misses, so their shares, and those of the lowest frequencies, depend on the mesh.", "Tunnelling between branches is in the conductivity, and is left out of the shares of the heat and of the medians.", "An element's sites are numbered in the order in which the structure lists them.", "The heat capacity and the diffusivity too are the vibrations' alone.", "Wavevectors q are in the reciprocal axes of the conventional cell. After ≡ comes the shortest equivalent one.", "The remaining notes are on the crystal's structure and ground state.", "In our tests on oxides, the gap in r²SCAN with a U missed measured ones by 0.5 eV on average, and was about as often too wide as too narrow.", "r²SCAN+U can choose the wrong magnetic order, or give one to a crystal that really has none."], "caution": "The crystal's structure or ground state is in some doubt; see the notes after the results.", "structure": {"cell": {"a": 8.972, "b": 10.801, "c": 5.384}, "sites": [["Y", "4a", 0, 0.105, 0], ["Y", "8b", 0.2058, 0.3832, 0.0557], ["Mn", "4a", 0, 0.3571, 0.5654], ["O", "4a", 0, 0.2796, 0.2575], ["O", "4a", 0, 0.4801, 0.8429], ["O", "8b", 0.1497, 0.253, 0.7452], ["O", "8b", 0.1581, 0.0144, 0.2789]], "relaxed_in": "r²SCAN+U (U = 1.7 eV on Mn)", "starting_structure": "a guess, made by putting other elements into a known structure and scaling its cell"}, "values": {"conductivity_W_per_m_K": 3.3, "conductivity_by_axis_W_per_m_K": {"a": 3.3, "b": 2.9, "c": 3.7}, "isotopically_pure_conductivity_W_per_m_K": 3.3, "conductivity_in_100_nm_grains_W_per_m_K": 2.4, "conductivity_by_axis_within_one_100_nm_grain_W_per_m_K": {"a": 2.2, "b": 2.0, "c": 2.9}, "frequency_below_which_heat_is_carried_in_100_nm_grains_cm-1": {"50%": 75, "90%": 304}, "percent_of_heat_by_the_lowest_three_branches_in_100_nm_grains": 61, "lattice_thermal_diffusivity_mm2_per_s": 1.3, "isochoric_heat_capacity_MJ_per_m3_K": 2.55, "heat_carriers": {"median_free_path_nm": 35, "median_speed_km_per_s": 3.3, "median_lifetime_ps": 9.9, "percent_of_heat_capacity_that_carries_half_the_heat": 0.38}, "frequency_below_which_heat_is_carried_cm-1": {"50%": 56, "90%": 211}, "percent_of_heat_by_frequency_cm-1": {"0 to 50": 48, "50 to 100": 27, "100 to 150": 10, "150 to 200": 5, "200 to 250": 2, "250 to 300": 2, "300 to 350": 1, "350 to 400": 2, "over 400": 4}, "percent_of_heat_by_branch": {"1": 17, "2": 40, "3": 16, "4": 5, "5": 2, "6": 1, "7 to 60": 19}, "modes_that_carry_the_most_heat": [{"branch": 2, "at": "q = (0, 1/5, 1/9)", "equivalent_wavevectors": 4, "frequency_cm-1": 42, "speed_km_per_s": 4.4, "lifetime_ps": 48, "percent_of_heat": 7.4}, {"branch": 3, "at": "q = (1/5, 0, 0)", "equivalent_wavevectors": 2, "frequency_cm-1": 50, "speed_km_per_s": 6.5, "lifetime_ps": 26, "percent_of_heat": 5.9}, {"branch": 3, "at": "q = (0, 1/5, 0)", "equivalent_wavevectors": 2, "frequency_cm-1": 44, "speed_km_per_s": 7.0, "lifetime_ps": 22, "percent_of_heat": 4.3}, {"branch": 2, "at": "q = (1/5, 0, 1/9)", "equivalent_wavevectors": 4, "frequency_cm-1": 41, "speed_km_per_s": 3.8, "lifetime_ps": 30, "percent_of_heat": 3.8}, {"branch": 2, "at": "q = (1/5, 0, 0)", "equivalent_wavevectors": 2, "frequency_cm-1": 26, "speed_km_per_s": 3.5, "lifetime_ps": 52, "percent_of_heat": 3.5}, {"branch": 1, "at": "q = (0, 0, 1/9)", "equivalent_wavevectors": 2, "frequency_cm-1": 23, "speed_km_per_s": 3.3, "lifetime_ps": 57, "percent_of_heat": 3.1}, {"branch": 2, "at": "q = (1/5, 1/5, 0)", "equivalent_wavevectors": 4, "frequency_cm-1": 37, "speed_km_per_s": 3.7, "lifetime_ps": 27, "percent_of_heat": 3.0}, {"branch": 2, "at": "q = (1/5, 1/5, 1/9)", "equivalent_wavevectors": 8, "frequency_cm-1": 47, "speed_km_per_s": 3.8, "lifetime_ps": 13, "percent_of_heat": 2.8}], "heat_capacity_weighted_anharmonic_linewidth_percent_of_frequency": 3.3, "cubic_forces_at_classical_thermal_displacements_percent_of_harmonic": 15, "four_phonon_percent_of_heat_carrying_phonons_scattering": 10, "tunnelling_percent_of_conductivity": 17}, "ground_state": {"method": "r²SCAN+U", "program": "dft", "energy_above_hull_meV_per_atom": 80, "magnetic_order": "antiferromagnetic"}, "notes_on_the_results": {"notes": ["The conductivity would be 21% higher without four-phonon scattering, and unchanged in the relaxation-time approximation.", "Our own correction for the longest sound waves, which phono3py's mesh samples poorly, gives 15% of the conductivity.", "The grains' walls are taken to scatter every phonon. The conductivity in grains includes 0.58 W/(m K) of tunnelling, which was calculated again with the walls' scattering added to the modes' widths. The values by axis within one grain include tunnelling.", "Tunnelling isn't calculated again for the mean values without four-phonon scattering and with one isotope of each element, but is held at 0.58 W/(m K).", "By the fitted force constants, the lowest optical mode at Γ is 89 cm⁻¹, with 44% of its kinetic energy on Y (41% on Y2), 37% on O (17% on O2) and 19% on Mn; and the lowest mode of the waves that double the cell, at the zone-boundary point q = (1, 0, 0) ≡ (0, 1, 0), is 49 cm⁻¹, with 63% of its kinetic energy on Y (63% on Y2), 23% on O (13% on O2) and 14% on Mn. A mode can be low because its atoms are heavy, so these shares needn't show which atom is held most loosely.", "A separate calculation of its harmonic spectrum, by frozen waves, found no imaginary mode at its own wavevectors.", "The remaining notes are on the crystal's structure and ground state.", "The crystal's relaxation moved far from the starting structure.", "In rougher runs, whose k-points may differ, another magnetic order lies only 3.0 meV per Mn above the one that is given, and has a gap in r²SCAN+U that is about 0.4 eV narrower."]}, "run_times": {"this_property": ["Drawing of randomly displaced supercells: 2 s on 4 vCPUs (AMD EPYC).", "r²SCAN+U single point, 74 runs (spin-polarised): from 12 s (60 atoms, 6 k-points) to 3.0 min (100 atoms, 2×2×2 k-mesh) on 16 vCPUs, summing to 56 min.", "PBEsol+U single point, 4 runs (20 atoms, spin-polarised): from 9 s (24 k-points, light settings) to 36 s (48 k-points) on 4 vCPUs, summing to 74 s.", "PBEsol+U single point (20 atoms, 180 k-points, spin-polarised): 33 s on 16 vCPUs (Intel Xeon).", "PBEsol+U search for the lowest filling of the orbitals, 2 runs (20 atoms, spin-polarised, light settings): 6 s (8 k-points) and 16 s (3×3×3 k-mesh) on 4 vCPUs (AMD EPYC).", "PBEsol+U relaxation (20 atoms, 48 k-points, spin-polarised, 6 steps): 26 s on 16 vCPUs (Intel Xeon).", "PBEsol+U single point with band energies, 2 runs (20 atoms, 180 k-points, spin-polarised): 14 s (bands at 27 k-points) and 63 s (bands at 94 k-points) on 16 vCPUs.", "PBEsol+U DFPT permittivity and Born charges with their ground state (20 atoms, 90 k-points, further k-points of its own for the field's response, spin-polarised): 90 s on 16 vCPUs (Intel Xeon).", "phono3py and FourPhonon, phonon Boltzmann transport with three-phonon scattering and randomly sampled four-phonon processes, after a fit of force constants to given forces (20 atoms, 450 three-phonon q-points): 5.4 min on 16 vCPUs (AMD EPYC).", "Together these used 17 vCPU-hours."]}}